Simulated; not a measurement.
{"formula": "BaCa3(CO3)4", "space_group": "R32", "property": "second-order optical susceptibility", "method": {"name": "r²SCAN perturbation theory to third order, for the electrons at low frequency with the ions held", "program": "The DFT code, with our own scripts for the figures over directions", "known_error": "In our tests on 17 crystals with gaps over 1.5 eV in r²SCAN, a main entry was typically 15% from the one measured with infrared light and at worst 3 times it, in NaNO₂, and small entries were far rougher."}, "notes": ["The response has local fields but no excitons, and keeps r²SCAN's own gap, which is about 5.5 eV on its k-mesh, though a mesh can miss the band edges.", "d is half of χ⁽²⁾, in Voigt's notation with x along a and z along c. Symmetry, and Kleinman's at low frequency, gives the entries that aren't listed, and all change sign in the inverted crystal.", "A powder's d is Kurtz and Perry's root mean square over orientations, which ignores phase matching. The largest d is a size, without its sign.", "Miller's ratio is the powder's d over the cube of the mean linear susceptibility.", "The remaining notes are on the crystal's structure and ground state.", "The gap in r²SCAN is typically 20 to 30% too narrow, by our tests."], "caution": "Some of these results are doubtful; see the notes after them.", "structure": {"cell": {"a": 10.248, "c": 8.893}, "sites": [["Ba", "3a", 0, 0, 0], ["Ca", "9d", 0.5388, 0, 0], ["C", "3b", 0, 0, 0.5], ["C", "9e", 0.4599, 0, 0.5], ["O", "9e", 0.5864, 0, 0.5], ["O", "9e", 0.8742, 0, 0.5], ["O", "18f", 0.003, 0.2089, 0.8165]], "relaxed_in": "r²SCAN", "starting_structure": "a calculated one from the Alexandria database"}, "values": {"powder_d_pm_per_V": 1.06, "largest_d_with_pump_and_harmonic_polarised_alike_pm_per_V": 1.53, "light_polarised_for_that_d": "along a", "d_pm_per_V": {"d11": 1.53}, "refractive_indices_for_light_polarised": {"across c": 1.669, "along c": 1.507}, "miller_ratio_pm_per_V": 0.251}, "ground_state": {"method": "r²SCAN", "program": "dft", "energy_above_hull_meV_per_atom": 21, "magnetic_order": "none"}, "notes_on_the_results": {"notes": ["A vibration at Γ is imaginary, at 44i cm⁻¹, so in r²SCAN the crystal would distort, unless zero-point motion or heat holds it. The values are for the structure as it stands."]}, "run_times": {"this_property": ["r²SCAN DFPT Raman tensors and χ⁽²⁾ with their ground state (20 atoms, 3×3×3 k-mesh, further k-points of its own for the field's response): 62 s on 16 vCPUs (Intel Xeon)."]}}